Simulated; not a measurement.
{"formula": "BaIn2P2", "space_group": "P2_1/m", "property": "relaxed structure and formation energy", "method": {"name": "r²SCAN+rVV10", "program": "dft", "known_error": "On compounds with a large volume per atom in our tests, it missed measured formation enthalpies by 0.06 eV per atom and volumes by 1.7% on average. Its competing phases and elements may have used any of our builds. Put on one zero, their energies agreed within 0.13 meV per atom in nine of ten, but about one magnetic run in fifty ended in another state."}, "notes": ["A learned potential took the relaxation's first steps, and DFT finished it. No distortion of lower symmetry was looked for, except any that an order of spins or orbitals brings, so the crystal may be unstable against one.", "The hull is built from a list of measured and predicted phases of these elements, in the same method. Most of those were relaxed by a learned potential and then loosely by DFT, which in a few left the potential's cell as it was.", "A label such as Ba1 counts that element's sites, in the structure's order.", "The formation energy is relative to bcc Ba, fcc In and black P (measured enthalpies usually start from red P or else from white P, which lies higher)."], "caution": "Some of these results are doubtful; see the notes after them.", "structure": {"cell": {"a": 10.015, "b": 4.187, "c": 13.033, "beta": 95.31}, "sites": [["Ba", "2e", 0.0525, 0.25, 0.344], ["Ba", "2e", 0.66, 0.25, 0.9106], ["In", "2e", 0.0525, 0.25, 0.9041], ["In", "2e", 0.2724, 0.25, 0.7828], ["In", "2e", 0.4541, 0.25, 0.3365], ["In", "2e", 0.6872, 0.25, 0.467], ["P", "2e", 0.1079, 0.25, 0.1053], ["P", "2e", 0.1755, 0.25, 0.5888], ["P", "2e", 0.5773, 0.25, 0.1629], ["P", "2e", 0.7036, 0.25, 0.6669]], "relaxed_in": "r²SCAN+rVV10", "before_relaxation": {"source": "a measured one from the Crystallography Open Database", "space_group": "P2_1/m", "cell": {"a": 9.965, "b": 4.179, "c": 12.983, "beta": 95.33}, "sites": [["Ba", "2e", 0.0527, 0.25, 0.3446], ["Ba", "2e", 0.6587, 0.25, 0.9105], ["In", "2e", 0.0517, 0.25, 0.9041], ["In", "2e", 0.2717, 0.25, 0.7828], ["In", "2e", 0.454, 0.25, 0.3363], ["In", "2e", 0.6869, 0.25, 0.4671], ["P", "2e", 0.109, 0.25, 0.1055], ["P", "2e", 0.1759, 0.25, 0.5886], ["P", "2e", 0.5781, 0.25, 0.1624], ["P", "2e", 0.7037, 0.25, 0.6671]]}}, "values": {"formation_energy_eV_per_atom": -0.771, "energy_above_hull_meV_per_atom": 0, "cohesive_energy_eV_per_atom": 3.69, "band_gap_eV": 0.69, "gap_is_direct": false, "least_direct_gap_eV": 0.7, "density_g_per_cm3": 5.24, "volume_Å3_per_atom": 27.21, "magnetic_order": "none", "dimensions_of_bonding": 3, "is_polar": false, "nearest_neighbours_Å": {"In–P": 2.59, "Ba–P": 3.15}, "neighbours": {"Ba1 and Ba2": "6 P at 3.15 to 3.46 Å", "In1, In2, In3 and In4": "3 P at 2.59 to 2.68 Å and 1 In at 2.76 to 2.83 Å [InP₃, with angles of 97 to 114°]", "P1, P2 and P3": "3 In at 2.62 to 2.68 Å and 3 Ba at 3.15 to 3.46 Å", "P4": "3 In (1 at 2.59 and 2 at 2.62 Å) and 3 Ba (2 at 3.23 and 1 at 3.25 Å)"}, "shortest_distances_of_other_pairs_Å": {"Ba–In": 3.91}, "lowest_mixture_of_other_formulas": [{"formula": "Ba2In5P5", "space_group": "Pnma", "share_of_atoms": 0.8, "formation_energy_eV_per_atom": -0.704, "structure_is_from": "the Materials Project"}, {"formula": "BaInP", "space_group": "Pnma", "share_of_atoms": 0.2, "formation_energy_eV_per_atom": -0.967, "structure_is_from": "Alexandria"}], "energy_above_that_mixture_meV_per_atom": -15}, "measured": ["Measured at 90 K: a = 9.965 Å, b = 4.179 Å, c = 12.983 Å and β = 95.33° (Rauscher et al., Acta Crystallographica C, 2009; COD 2017325). The relaxed volume is 1.1% larger. In the measured cell, the relaxed fractional coordinates put every atom within 0.02 Å of its measured place.", "Measured: volume 26.92 Å³/atom (90 K, diffraction)."], "notes_on_the_results": {"notes": ["With a gap as narrow as this crystal's, r²SCAN+rVV10 can put the wrong valley lowest, as it does in Ge.", "Through its 6 P, each Ba shares edges with 6 Ba and 4 In, and corners with 10 In. Through its 3 P, In1 shares edges with 1 Ba and 2 In, and corners with 7 Ba and 2 In (In–P–In 105°). Through its 3 P, In2 shares an edge with 1 Ba, and corners with 7 Ba and 6 In (In–P–In 94 to 105°). Through their 3 P, In3 and In4 each share edges with 3 Ba, and corners with 3 Ba and 6 In (In–P–In 90 to 106°).", "Learned potentials relaxed some other structures of this formula and put them higher, and DFT didn't calculate them, so one may still be lower. The nearest are in space groups P6_3/mmc and P2_1/c, and are estimated to lie about 10 and 35 meV per atom higher.", "The relaxed crystal is itself among the listed phases, one from the Materials Project, and the Materials Project or the COD lists a sample in its space group.", "No moments survive from a start with parallel spins.", "The band gap is indirect, from a point near k = (0.41, 0, −0.51) to the zone-boundary point k = (0.5, 0, −0.5). At their nearest, the two edges' k-points lie 0.06 Å⁻¹ apart. The least direct gap lies at the zone-boundary point k = (0.5, 0, −0.5). Here k is in the reciprocal axes of the conventional cell.", "At its size, the gap in r²SCAN+rVV10 is typically 20 to 40% too narrow, by our tests, and can be under half the real one."]}, "run_times": {"relaxation_and_ground_state": ["r²SCAN+rVV10 single point, 2 runs (20 atoms): 9 s (20 k-points, spin-polarised) and 12 s (72 k-points) on 16 vCPUs (AMD EPYC).", "r²SCAN+rVV10 relaxation (20 atoms, 36 k-points, 7 steps): 18 s on 16 vCPUs (AMD EPYC).", "r²SCAN+rVV10 single point with band energies, 3 runs (20 atoms, 48 k-points): from 10 s (bands at 10 k-points) to 24 s (bands at 99 k-points) on 16 vCPUs (AMD EPYC), summing to 47 s.", "Together these used 23 vCPU-minutes."]}}